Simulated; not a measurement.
{"formula": "Sr2ScGaO5", "space_group": "Ima2", "property": "point defect", "of": {"defect": "N on O's site", "site": ["O", "4b", 0.25, 0.6592, 0.3447]}, "method": {"name": "DD-RSH-CAM supercell at one k-point, with the atoms held where r²SCAN left them after a search in PBEsol, and corrected for its size", "program": "VASP 6.6.1, with our DFT code for the band gap and the permittivities, and pydefect 0.10.1 for the correction", "known_error": "Four deep acceptors' levels were 0.4 to 1.2 eV deeper than measured."}, "notes": ["Only the nearest neighbours are listed, so longer bonds may be left out.", "In our tests on nine oxides of Zn, Cd or main-group metals, DD-RSH-CAM's gap was always wider than the measured one, by 0.7 eV on average. So this gap may be too wide, and levels may lie nearer one edge or both than is given.", "The remaining notes are on the crystal's structure and ground state.", "The gap in r²SCAN is typically 20 to 30% too narrow, by our tests."], "caution": "Some of these results are doubtful; see the notes after them.", "structure": {"cell": {"a": 15.112, "b": 5.925, "c": 5.697}, "sites": [["Sr", "8c", 0.1116, 0.0205, 0], ["Sc", "4a", 0, 0, 0.4937], ["Ga", "4b", 0.25, 0.5722, 0.0238], ["O", "4b", 0.25, 0.6592, 0.3447], ["O", "8c", 0.012, 0.7465, 0.2459], ["O", "8c", 0.1441, 0.0663, 0.4721]], "relaxed_in": "r²SCAN", "starting_structure": "a calculated one from the Materials Project"}, "values": {"host_band_gap_eV": 6.0, "stable_charges": null, "transition_levels": [{"charges": "+2/0", "above_valence_band_eV": null, "below_conduction_band_eV": null}, {"charges": "0/-1", "above_valence_band_eV": 2.81, "below_conduction_band_eV": 3.19}]}, "ground_state": {"method": "r²SCAN", "program": "our DFT code", "energy_above_hull_meV_per_atom": 0, "magnetic_order": "none"}, "notes_on_the_results": {"notes": ["Charges from +3 to −1 were calculated, in a supercell of 90 atoms whose images lie 11.8 Å apart. There, at one mean-value k-point, away from Γ, VASP relaxed 18 defect structures with PBEsol, and then, with r²SCAN, the best at each charge that the defect held. A relaxation stops, often at its first step in the second functional, once it is predicted to gain under 4 meV more in the first or 8 meV in the second, and that gain is counted. One that runs out of steps may have up to 50 meV left. The size correction (after Kumagai and Oba) uses a static permittivity of 12 to 21 by axis. Of three sites it is on the one that is lowest at a charge of −1, by 0.47 and 1.28 eV in PBEsol. Its other charges were started only there, and on another site its levels may differ.", "VASP then ran DD-RSH-CAM on five of the defect's structures and on the perfect cell, with the atoms held. Those are the states that were stable in r²SCAN or might become so, and the hybrid hasn't tested any other charge. The valence-band top is the perfect cell's highest level, moved by r²SCAN's step from its k-point to the true top, and the gap of 6.0 eV is DD-RSH-CAM's by our DFT code. DD-RSH-CAM's share of exact exchange falls from 100% at short range to 27% at long range, which is the inverse of the crystal's electronic permittivity, and is half way between at 0.3 Å.", "The study in r²SCAN has these doubts. The closed shell at a charge of +1 came out unstable beside a stable open one, from whose structure it wasn't started. So a lower form or spin of it may have been missed, and its energy and levels aren't settled. The hybrid ran only on its structures, so a level beside a charge of +1 isn't settled here either.", "As the Fermi level rises through the gap, the defect's charge seems to go from +2 to 0, then −1. (+2/0) isn't settled, and came out 1.25 eV above the valence-band top and 4.75 eV below the conduction-band bottom. It takes more than one electron at once (negative U), and there the charge +1 lies 0.56 eV higher. (0/−1) lies 2.81 eV above the valence-band top and 3.19 eV below the conduction-band bottom.", "Counting from the valence-band top, the study from r²SCAN's energies, in HSE06's gap of 4.5 eV, has (+2/0) at 0.19 eV; (0/−1) at 1.62 eV. That puts (+2/0) 4.31 eV and (0/−1) 2.89 eV below HSE06's conduction-band bottom. Not all of that study's levels are settled.", "At a charge of −1, it has 2 Ga at 1.85 Å and 2 Sr at 2.48 Å, where O had 2 Ga at 1.89 Å and 2 Sr at 2.51 Å. At a charge of 0, with one unpaired electron and 81% of the atoms' spin on one N, it has 2 Ga at 1.93 Å and 2 Sr at 2.59 Å, where O had 2 Ga at 1.89 Å and 2 Sr at 2.51 Å. At a charge of +2, with one unpaired electron and 90% of the atoms' spin on one N and one O, it has 1 O at 1.39 Å and 1 Ga at 1.93 Å, where O had 2 Ga at 1.89 Å and 2 Sr at 2.51 Å (of which 2 Sr are now 2.72 to 2.78 Å away and 1 Ga is now 2.09 Å away), and lies 0.3 Å off the site, and one O atom has moved 1.5 Å towards the defect's site.", "At a charge of +2, DD-RSH-CAM leaves a force of 0.8 eV/Å, net of any in the perfect cell, on an atom, so that state might gain up to some tenths of an eV by relaxing."]}, "run_times": {"this_property": ["Our DFT code, r²SCAN DFPT permittivity and Born charges with their ground state (18 atoms, 32 k-points, further k-points of its own for the field's response): 38 s on 4 vCPUs (AMD EPYC 9R45).", "Our DFT code, RPA@r²SCAN dielectric matrix at one q-point with its ground state (18 atoms, 4 k-points, 1,064 empty bands, 150 eV screening cutoff): 39 s on 16 vCPUs (AMD EPYC).", "Our DFT code, DD-RSH-CAM single point (18 atoms, 32 k-points): 53 s on 16 vCPUs (AMD EPYC 9R45).", "Our DFT code, r²SCAN single point (18 atoms, 32 k-points): 11 s on 4 vCPUs (AMD EPYC).", "Our DFT code, HSE06 single point (18 atoms, 32 k-points): 54 s on 16 vCPUs (AMD EPYC).", "Our DFT code, r²SCAN single point with band energies (18 atoms, 75 k-points, bands at 4 k-points): 16 s on 4 vCPUs (AMD EPYC).", "Our DFT code, r²SCAN DFPT Γ-point phonons, permittivity and Born charges with their ground state (18 atoms, 32 k-points, further k-points of its own for the field's response): 6.7 min on 4 vCPUs (AMD EPYC 7R43).", "pydefect, finite-size charge corrections, 23 runs: 2 to 3 s each on 4 vCPUs, summing to 56 s.", "Its runs, timed or not, include those on the perfect crystal, and the semilocal search for the defect's structures."]}}